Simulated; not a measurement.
{"formula": "V2TeSe3", "space_group": "Pm", "property": "band gap", "method": {"name": "HSE06, without phonons or spin–orbit coupling", "program": "dft", "known_error": "In our tests HSE06 left no gap in two magnets that are measured to have one of about 1 eV or more."}, "notes": ["The calculation keeps the crystal's symmetry, so it could miss a gap that needs orbitals or charges to order, or atoms to pair.", "The remaining notes are on the crystal's structure and ground state.", "Without a U, r²SCAN+rVV10 can turn an insulating sulfide or selenide with moments into a metal, as r²SCAN did GaV₄S₈ in our tests, though most such metals had no gap in HSE06 either.", "r²SCAN+rVV10 can give a metal moments that are too large, or that the real one lacks, and can choose the wrong order."], "caution": "The crystal's structure or ground state is in some doubt; see the notes after the results.", "values": {"band_gap_eV": 0.0}, "structure": {"cell": {"a": 6.281, "b": 3.393, "c": 6.144, "beta": 89.83}, "sites": [["V", "1a", 0, 0, 0], ["V", "1b", 0.4256, 0.5, 0.0067], ["Te", "1a", 0.6451, 0, 0.7304], ["Se", "1a", 0.2946, 0, 0.2625], ["Se", "1b", 0.1368, 0.5, 0.7395], ["Se", "1b", 0.7861, 0.5, 0.2044]], "relaxed_in": "r²SCAN+rVV10", "starting_structure": "a calculated one from the Open Quantum Materials Database"}, "ground_state": {"method": "r²SCAN+rVV10", "program": "dft", "energy_above_hull_meV_per_atom": 74, "band_gap_eV": 0.0, "band_gap_with_spin_orbit_eV": 0.0, "magnetic_order": "ferromagnetic", "kind_of_order_is_decided_in_this_method": false}, "notes_on_the_results": {"notes": ["Neither spin has a gap at the Fermi level in HSE06.", "The remaining notes are on the crystal's structure and ground state.", "The magnetic order is undecided, since the lowest states are too close to rank with confidence."]}, "run_times": {"this_property": ["HSE06 single point with band energies, 2 runs (6 atoms, 108 k-points, bands at 10 k-points, spin-polarised): 3.8 to 5.5 min each on 16 vCPUs (AMD EPYC).", "PBEsol+U single point, 6 runs (6 atoms, 30 k-points, spin-polarised): 4 to 12 s each on 4 vCPUs, summing to 44 s.", "PBEsol+U search for the lowest filling of the orbitals (6 atoms, 30 k-points, spin-polarised, light settings): 48 s on 4 vCPUs (Intel Xeon 6975P-C).", "Together these used 2.6 vCPU-hours."]}}